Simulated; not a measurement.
{"material": "amorphous SiO₂/largely crystalline HfO₂ with an oxide layer of Tm, at 3.6×10¹⁴ cations/cm²", "family": "thinner and thicker dipole layers between amorphous silica and largely crystalline hafnia", "design": {"dopant": "Tm", "codopant": null, "share": 50, "cations": 4}, "added_cations_1e14_per_cm2": {"Tm": 3.63}, "method": "Learned potentials made this structure. NEP89 quenched the two films, and PET-MAD relaxed them, and then, with every mass set to 25 u, melted the middle of the stack at 5000 K, held it at 3200 K for 4.5 ps, cooled it to 1400 K in 9 ps and then to 100 K, and relaxed it. r²SCAN in our DFT code at 500 eV (PAW, Γ point, dipole correction) then relaxed it for up to 12 steps, towards 0.12 eV/Å. Atoms tagged 0 stayed where the potentials put them, and those tagged 2 moved as one body. The undoped stacks' and crystalline oxides' values were calculated beforehand in our DFT code, with the same PAW files. A threshold shift is the vacuum step of a blank, which is the same stack with a layer of HfO₂, less this stack's. The learned potential is poor for open 4f shells, so it melted Lu in place of Tm, and only the DFT relaxation tells the two apart. There Tm is trivalent, with its 4f electrons held in the core, so their levels are left out of the gap. The blank's layer has as many cations as this one. What HSE06 adds to the blank is taken from a blank with eight. No cell was tested for whether bonds still join the silica to the hafnia.", "check_against_measurements": "At this dose the method failed its check. With La, Al and Y, mean shifts from the blank were 0.165 V off, where predicting no shift gives 0.166, though the three came out in the measured order. From the stack with no layer, which wasn't the check's zero, they were 0.05 V off. The measured values were interpolated or scaled from other doses, and the other elements and quantities are unchecked at this one. No measured shift was compared for Tm.", "limits": "There is no silicon channel, gate metal or fixed charge, and the layer was put at the interface by hand. The potentials have no explicit long-range electrostatics. PET-MAD's energies favour large dipoles more than r²SCAN's do, so it probably exaggerates differences between layers. The slab's free faces can set its gap. The melt's height is fixed by an assumed volume for each oxide, which the added thickness mostly repeats.", "note": "This is one small glass. Its step scatters from glass to glass by 0.6 to 1.2 V, depending on the layer, so only the mean of many is a prediction. A state's shares are as our DFT code divides it among the atoms, and another division would give other shares.", "caution": "Some of these results are doubtful; see the notes after them.", "zero_of_the_shifts": "The blank only adds HfO₂ to HfO₂, which should shift nothing, yet its vacuum step lies 0.21 ± 0.05 V from that of the stack with no layer, for an unknown cause. So the zero of these shifts is unsure by about that much, and those from the blank were mostly more negative than the measured ones. This layer's mean shift is negative from the blank and positive from the stack with no layer, so the calculation doesn't show which way it moves a threshold.", "threshold_shift_of_all_cells_V": {"mean": -0.012, "standard_error": 0.068, "cells": 128, "mean_from_the_stack_with_no_layer": 0.201}, "r2SCAN": {"vacuum_step_hafnia_less_silica_eV": -0.816, "slab_gap_eV": 4.196, "highest_filled_state_shares": {"Si": 0.01, "O": 0.95, "Hf": 0.03, "Tm": 0.01}, "lowest_empty_state_shares": {"Si": 0.0, "O": 0.4, "Hf": 0.6, "Tm": 0.0}, "threshold_shift_V": 0.128, "largest_force_left_eV_per_angstrom": 0.073, "dopants": {"Tm": {"effective_coordination_number": 5.49, "oxygen_bond_angstrom": 2.21, "share_of_its_oxygens_on_Si": 0.61, "share_of_its_oxygens_on_Hf": 0.56}}, "Si_O_Si_bridges": 40, "oxygens_on_one_Si": 16, "O_O_bonds": 0}, "structure_from_the_learned_potentials": {"cell_angstrom": [10.5, 10.5, 28.0], "elements": "Si O O O O O O O O O Si O Si O O Si Si Si O O O O Si O O O O O Si O O Si O O O Si Si O O O O O O O O Si O Si O O Si Si Si O Si Si Si Si O O Si O O Si O O O Si O O Si O O O Hf Hf Hf O O Hf Hf O O O O Hf O O O Hf O O Hf O O O Hf O O Hf Hf Hf O Hf O O O O Hf O Hf O O O Hf Hf O O O O Hf O Hf O Hf O O O O Hf O O O O O O O Hf O O O O Hf Hf O O Tm O O Tm Tm O O Tm", "tags": "1011111110001011000010010010010011111100010010001011111110001100110001112112111111112222111212121212212112212222211121222121221212221121112112221111111111", "positions_angstrom": [[6.704, 7.602, 13.562], [1.604, 3.578, 8.728], [8.785, 1.632, 9.924], [0.775, 2.581, 10.996], [5.251, 8.26, 13.966], [8.009, 9.649, 9.928], [7.138, 0.624, 11.84], [4.604, 5.683, 10.928], [5.399, 9.374, 10.647], [5.848, 6.997, 9.091], [1.526, 3.075, 7.195], [8.261, 9.441, 5.464], [8.455, 1.636, 11.521], [1.726, 1.472, 7.13], [9.753, 6.545, 11.972], [9.128, 3.634, 15.574], [8.939, 3.014, 6.11], [4.393, 4.19, 7.137], [9.164, 0.213, 7.587], [5.529, 4.785, 6.079], [10.417, 7.987, 17.078], [5.599, 0.946, 6.293], [9.341, 0.075, 5.969], [0.925, 0.712, 17.372], [7.541, 5.536, 7.648], [2.897, 3.779, 6.532], [4.449, 0.761, 13.936], [0.413, 10.182, 5.708], [8.28, 0.438, 8.908], [8.472, 4.572, 16.833], [4.138, 5.215, 8.37], [7.196, 8.347, 6.096], [10.499, 5.106, 10.005], [7.286, 8.583, 12.362], [0.472, 10.496, 10.323], [0.706, 1.049, 11.561], [1.29, 9.287, 9.592], [5.621, 3.213, 14.91], [1.435, 9.415, 7.948], [3.192, 10.084, 6.059], [8.231, 4.339, 5.407], [9.751, 1.036, 12.316], [5.116, 2.912, 7.833], [6.744, 0.899, 8.622], [8.535, 6.793, 9.708], [7.1, 5.345, 6.089], [7.702, 2.66, 7.134], [7.386, 6.855, 8.592], [2.749, 9.698, 10.24], [7.171, 6.848, 5.408], [1.131, 3.957, 10.208], [4.472, 6.314, 9.461], [2.837, 0.474, 13.918], [7.909, 2.966, 12.231], [4.148, 9.199, 9.612], [10.018, 6.651, 10.417], [6.931, 9.607, 11.17], [1.708, 10.411, 6.691], [7.702, 8.119, 7.626], [9.097, 1.572, 5.318], [4.355, 4.162, 14.681], [2.91, 6.514, 12.746], [4.488, 10.1, 8.288], [6.295, 1.896, 7.431], [0.548, 7.853, 9.913], [1.967, 0.676, 12.536], [5.653, 8.899, 6.114], [4.717, 10.113, 6.679], [10.487, 3.394, 6.621], [2.324, 4.588, 11.059], [3.467, 5.204, 11.981], [3.598, 7.666, 9.332], [4.659, 6.099, 22.681], [10.387, 6.163, 18.977], [6.384, 6.414, 16.794], [6.098, 9.602, 21.155], [8.6, 9.193, 15.879], [5.146, 9.582, 19.126], [2.371, 8.362, 17.927], [9.887, 0.877, 18.622], [1.54, 9.609, 16.331], [3.453, 10.483, 17.02], [1.121, 4.573, 17.333], [5.647, 4.543, 17.235], [2.218, 6.101, 22.63], [0.848, 2.601, 21.15], [9.91, 9.601, 22.681], [4.983, 0.852, 20.864], [3.138, 5.964, 18.447], [1.822, 2.603, 16.625], [10.286, 2.852, 16.403], [10.232, 7.851, 20.867], [4.157, 7.852, 18.726], [4.984, 7.85, 20.868], [0.58, 2.604, 19.07], [10.234, 4.352, 20.865], [3.501, 7.286, 14.402], [2.218, 2.602, 22.623], [4.043, 4.152, 13.054], [8.764, 4.35, 22.258], [6.101, 2.601, 21.16], [4.362, 4.354, 18.733], [9.91, 6.101, 22.681], [9.353, 8.032, 18.772], [5.624, 6.275, 18.989], [4.984, 4.35, 20.867], [2.259, 0.849, 20.668], [8.036, 2.471, 15.296], [0.849, 6.102, 21.155], [2.218, 9.605, 22.628], [3.512, 4.349, 22.256], [7.469, 2.604, 22.637], [7.512, 4.347, 20.674], [3.279, 2.707, 18.105], [1.438, 6.556, 17.415], [9.918, 4.101, 18.372], [7.511, 0.856, 20.674], [8.629, 9.978, 17.735], [7.51, 7.851, 20.673], [4.659, 9.6, 22.679], [3.512, 0.849, 22.253], [5.806, 0.956, 17.048], [6.098, 6.1, 21.157], [6.786, 6.097, 13.054], [3.513, 7.849, 22.257], [7.468, 9.604, 22.628], [10.324, 9.716, 15.214], [2.262, 4.353, 20.669], [0.111, 9.556, 19.237], [8.763, 7.85, 22.257], [9.912, 2.6, 22.678], [10.232, 0.85, 20.863], [1.972, 7.134, 15.614], [5.635, 2.643, 19.094], [4.659, 2.598, 22.682], [8.587, 2.474, 18.495], [2.837, 9.383, 14.545], [4.467, 0.921, 18.479], [7.469, 6.102, 22.63], [3.028, 3.702, 15.475], [7.817, 7.436, 17.634], [2.261, 7.851, 20.673], [0.848, 9.601, 21.153], [8.764, 0.85, 22.258], [9.533, 4.542, 14.358], [7.164, 10.311, 14.993], [6.611, 1.662, 13.9], [4.679, 5.753, 15.085], [1.998, 1.169, 15.116], [5.094, 9.915, 15.661], [6.89, 2.77, 17.181], [7.467, 7.555, 15.06], [5.001, 7.875, 16.827], [8.504, 5.044, 12.679]]}, "structure_after_r2SCAN": {"cell_angstrom": [10.5, 10.5, 28.0], "elements": "Si O O O O O O O O O Si O Si O O Si Si Si O O O O Si O O O O O Si O O Si O O O Si Si O O O O O O O O Si O Si O O Si Si Si O Si Si Si Si O O Si O O Si O O O Si O O Si O O O Hf Hf Hf O O Hf Hf O O O O Hf O O O Hf O O Hf O O O Hf O O Hf Hf Hf O Hf O O O O Hf O Hf O O O Hf Hf O O O O Hf O Hf O Hf O O O O Hf O O O O O O O Hf O O O O Hf Hf O O Tm O O Tm Tm O O Tm", "tags": "1011111110001011000010010010010011111100010010001011111110001100110001112112111111112222111212121212212112212222211121222121221212221121112112221111111111", "positions_angstrom": [[6.389, 7.877, 13.504], [1.604, 3.578, 8.728], [8.702, 1.728, 9.847], [0.517, 2.817, 10.938], [4.938, 8.589, 13.795], [7.992, 9.7, 9.969], [6.949, 0.814, 11.718], [4.508, 5.774, 10.909], [5.337, 9.41, 10.634], [5.848, 6.997, 9.091], [1.526, 3.075, 7.195], [8.261, 9.441, 5.464], [8.269, 1.811, 11.422], [1.726, 1.472, 7.13], [9.776, 6.629, 11.939], [8.71, 4.02, 15.429], [8.939, 3.014, 6.11], [4.393, 4.19, 7.137], [9.164, 0.213, 7.587], [5.529, 4.785, 6.079], [9.954, 8.42, 16.873], [5.599, 0.946, 6.293], [9.341, 0.075, 5.969], [0.503, 1.184, 17.212], [7.541, 5.536, 7.648], [2.897, 3.779, 6.532], [4.132, 1.16, 13.855], [0.413, 10.182, 5.708], [8.28, 0.438, 8.908], [8.019, 5.003, 16.631], [4.138, 5.215, 8.37], [7.196, 8.347, 6.096], [10.478, 5.299, 9.8], [7.19, 8.816, 12.408], [0.419, 10.699, 10.19], [0.497, 1.268, 11.441], [1.232, 9.417, 9.583], [5.284, 3.559, 14.926], [1.435, 9.415, 7.948], [3.192, 10.084, 6.059], [8.231, 4.339, 5.407], [9.557, 1.191, 12.211], [5.116, 2.912, 7.833], [6.744, 0.899, 8.622], [8.45, 6.823, 9.781], [7.1, 5.345, 6.089], [7.702, 2.66, 7.134], [7.386, 6.855, 8.592], [2.696, 9.736, 10.249], [7.171, 6.848, 5.408], [1.031, 4.113, 10.122], [4.444, 6.359, 9.425], [2.531, 0.854, 13.824], [7.693, 3.166, 12.069], [4.089, 9.231, 9.606], [9.998, 6.773, 10.386], [6.843, 9.752, 11.151], [1.708, 10.411, 6.691], [7.702, 8.119, 7.626], [9.097, 1.572, 5.318], [4.037, 4.529, 14.657], [2.727, 6.792, 12.573], [4.488, 10.1, 8.288], [6.295, 1.896, 7.431], [0.447, 8.025, 9.912], [1.772, 0.945, 12.387], [5.653, 8.899, 6.114], [4.717, 10.113, 6.679], [10.487, 3.394, 6.621], [2.193, 4.751, 10.991], [3.29, 5.43, 11.919], [3.572, 7.706, 9.264], [4.11, 6.6, 22.524], [9.946, 6.642, 18.812], [5.95, 6.856, 16.695], [5.549, 10.103, 20.998], [8.246, 9.602, 15.692], [4.639, 10.051, 18.974], [1.919, 8.818, 17.676], [9.424, 1.37, 18.425], [1.126, 10.107, 16.17], [3.024, 10.994, 16.865], [0.671, 5.019, 17.158], [5.16, 5.013, 17.118], [1.668, 6.602, 22.473], [0.299, 3.102, 20.993], [9.361, 10.101, 22.524], [4.434, 1.352, 20.707], [2.648, 6.444, 18.298], [1.393, 3.046, 16.495], [9.847, 3.266, 16.311], [9.683, 8.352, 20.71], [3.67, 8.314, 18.564], [4.435, 8.35, 20.711], [0.104, 3.082, 18.913], [9.684, 4.852, 20.708], [3.154, 7.654, 14.239], [1.668, 3.102, 22.466], [3.788, 4.393, 13.034], [8.215, 4.85, 22.102], [5.552, 3.101, 21.003], [3.855, 4.825, 18.589], [9.361, 6.601, 22.524], [8.924, 8.501, 18.6], [5.119, 6.761, 18.853], [4.434, 4.85, 20.71], [1.71, 1.349, 20.511], [7.655, 2.835, 15.153], [0.3, 6.602, 20.998], [1.669, 10.105, 22.471], [2.962, 4.849, 22.099], [6.92, 3.104, 22.48], [6.962, 4.847, 20.517], [2.789, 3.163, 18.006], [0.984, 7.0, 17.187], [9.459, 4.573, 18.205], [6.962, 1.357, 20.518], [8.224, 10.437, 17.509], [6.961, 8.351, 20.516], [4.11, 10.1, 22.522], [2.962, 1.35, 22.096], [5.411, 1.367, 16.958], [5.549, 6.6, 21.0], [6.52, 6.379, 12.976], [2.964, 8.35, 22.1], [6.919, 10.105, 22.471], [9.941, 10.159, 15.007], [1.712, 4.853, 20.512], [-0.346, 10.056, 19.059], [8.214, 8.351, 22.1], [9.363, 3.1, 22.522], [9.683, 1.351, 20.706], [1.59, 7.4, 15.38], [5.149, 3.136, 18.936], [4.11, 3.099, 22.525], [8.122, 2.959, 18.347], [2.524, 9.776, 14.47], [4.021, 1.398, 18.331], [6.92, 6.602, 22.473], [2.68, 4.127, 15.42], [7.355, 7.869, 17.58], [1.712, 8.351, 20.516], [0.299, 10.102, 20.996], [8.215, 1.351, 22.101], [9.18, 4.862, 14.19], [6.773, 10.701, 14.835], [6.269, 2.035, 13.748], [4.35, 6.146, 14.945], [1.615, 1.594, 14.936], [4.726, 10.31, 15.579], [6.406, 3.238, 17.012], [7.076, 7.894, 15.022], [4.548, 8.31, 16.671], [8.231, 5.318, 12.453]]}, "notes_on_the_results": {"known_limit": "Where our DFT code holds a lanthanide's 4f shell in the core, it uses pslibrary's PAW files with an added f projector. That projector was set by agreement with VASP, so a repeat in VASP isn't wholly independent. "}, "run_times": ["melt and quench of 2 cells with the learned potential PET-MAD, 64 runs (154 atoms): 1,906 to 5,126 s each on 4 vCPUs (AMD EPYC, Intel Xeon).", "r²SCAN relaxation in our DFT code, 128 runs (154 atoms): 114 to 823 s each on 16 vCPUs (AMD EPYC, Intel Xeon).", "HSE06 single point in our DFT code, 4 runs (154 atoms): 477 to 564 s each on 16 vCPUs (AMD EPYC)."]}